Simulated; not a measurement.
{"formula": "Ca2AcNbO6", "space_group": "Pc", "property": "electric field gradients and quadrupole couplings", "method": {"name": "r²SCAN", "program": "dft", "known_error": "In our tests on 74 crystals, 83 quadrupole couplings of various elements lay typically 10% from the measured ones, and within 25% four times in five, though small ones can be far off."}, "notes": ["The gradients are for atoms at rest. Vzz is the tensor's principal value of largest size. A coupling is the size of eQVzz/h, for the isotope's tabulated quadrupole moment Q (Stone, IAEA, INDC(NDS)-0833, 2021). A site's number counts its element's sites in the structure's order.", "We haven't compared a gradient at Ac with measurement, so the known error doesn't cover it.", "The values leave out spin–orbit coupling.", "The remaining notes are on the crystal's structure and ground state.", "In a wide-gap oxide of Ti, V, Nb, Ta, Mo or W, the gap in r²SCAN is typically 0 to 15% below the measured edge of absorption, by our tests."], "caution": "Some of these results are doubtful; see the notes after them.", "values": {"sites": {"Ca1": {"Vzz_1e21_V_per_m2": -2.35, "asymmetry": 0.82, "isotope": "43Ca", "quadrupole_coupling_size_MHz": 2.32, "highest_NQR_line_MHz": 0.461}, "Ca2": {"Vzz_1e21_V_per_m2": 0.95, "asymmetry": 0.9, "isotope": "43Ca", "quadrupole_coupling_size_MHz": 0.938, "highest_NQR_line_MHz": 0.184}, "Ac": {"Vzz_1e21_V_per_m2": -27.0, "asymmetry": 0.22}, "Nb": {"Vzz_1e21_V_per_m2": -2.25, "asymmetry": 0.95, "Vzz_axis": "at 20° to its shortest bond (to O)", "isotope": "93Nb", "quadrupole_coupling_size_MHz": 17.4, "highest_NQR_line_MHz": 2.68}, "O1": {"Vzz_1e21_V_per_m2": 1.44, "asymmetry": 0.41, "isotope": "17O", "quadrupole_coupling_size_MHz": 0.891, "highest_NQR_line_MHz": 0.259}, "O2": {"Vzz_1e21_V_per_m2": 2.33, "asymmetry": 0.29, "isotope": "17O", "quadrupole_coupling_size_MHz": 1.44, "highest_NQR_line_MHz": 0.426}, "O3": {"Vzz_1e21_V_per_m2": 1.08, "asymmetry": 0.7, "isotope": "17O", "quadrupole_coupling_size_MHz": 0.668, "highest_NQR_line_MHz": 0.186}, "O4": {"Vzz_1e21_V_per_m2": 0.69, "asymmetry": 0.92, "isotope": "17O", "quadrupole_coupling_size_MHz": 0.425, "highest_NQR_line_MHz": 0.114}, "O5": {"Vzz_1e21_V_per_m2": -0.4, "asymmetry": 0.57, "isotope": "17O", "quadrupole_coupling_size_MHz": 0.248, "highest_NQR_line_MHz": 0.07}, "O6": {"Vzz_1e21_V_per_m2": 1.7, "asymmetry": 0.74, "isotope": "17O", "quadrupole_coupling_size_MHz": 1.05, "highest_NQR_line_MHz": 0.291}}}, "structure": {"cell": {"a": 5.738, "b": 5.934, "c": 10.037, "beta": 124.97}, "sites": [["Ca", "2a", 0, 0.1945, 0], ["Ca", "2a", 0.2281, 0.2499, 0.7458], ["Ac", "2a", 0.4652, 0.2954, 0.4931], ["Nb", "2a", 0.7249, 0.2466, 0.2423], ["O", "2a", 0.0506, 0.0585, 0.2919], ["O", "2a", 0.3905, 0.4296, 0.1916], ["O", "2a", 0.4725, 0.0215, 0.6808], ["O", "2a", 0.614, 0.2867, 0.015], ["O", "2a", 0.8626, 0.1998, 0.4741], ["O", "2a", 0.9603, 0.469, 0.8063]], "relaxed_in": "r²SCAN", "starting_structure": "a guess, made by putting other elements into another crystal's structure, and relaxing or resizing it with learned potentials"}, "ground_state": {"method": "r²SCAN", "program": "dft", "energy_above_hull_meV_per_atom": 0, "magnetic_order": "none"}, "notes_on_the_results": {"notes": ["By Löwdin's projections, Nb's d orbitals hold 3.05 electrons, and dxy + dx²−y² − (dxz + dyz)/2 − dz² is −0.02, with z along the axis of Vzz. These counts move charge from anions to cations, so they compare only between sites with like neighbours, and to about 0.03 electron. A positive imbalance makes Vzz more positive, but uneven p orbitals, which aren't counted, often outweigh it.", "Where the asymmetry is near 1, Vzz's sign and axis say little."]}, "run_times": {"this_property": ["r²SCAN single point with electric field gradients (20 atoms, 150 k-points): 24 s on 16 vCPUs (Intel Xeon).", "r²SCAN single point (20 atoms, 150 k-points): 63 s on 16 vCPUs (Intel Xeon).", "Together these used 23 vCPU-minutes."]}}